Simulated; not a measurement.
{"series": "A molecule breaks one of a surface atom's bonds (the etchant: Cl₂; the proton's relay: none; the surface: Si₀.₅Ge₀.₅(100)-(2×1), with one Cl on each dimer atom; the site: 5; the atom's end groups: Cl₂; the atom's bonds to the solid: 2; the earlier steps: 1 × Cl₂; the kind of bond: one to the solid)", "what_changes": "the bond", "about": "These values are gathered from the members' own records, and the series may have further members that aren't given here. A pair of members is compared in the methods that have both. The methods disagree on it if two put it in opposite orders, each by more than any stated margin, and it's otherwise too close to tell if one is within that margin. Signs are counted likewise. A percentage is null where the mean size is within the margin. Agreement between methods doesn't show that they're right.", "quantities": [{"quantity": "the reaction energy, in eV", "methods_and_checks": [{"for": ["to *Ge (a back bond)"], "about": "Plane-wave PAW DFT on slabs in VASP 6.6.1, with no zero-point terms. A learned potential proposed the structures, r²SCAN+rVV10 converged them, and any other method is a single point on those. Where 17 saddles from the same search were set against experiments, mostly for small molecules on silicon and metals, r²SCAN+rVV10's energy from the gas was off by 0.38 eV on average (70% of their mean size), and too low in 16. Against seven measured activation energies of eliminations from silanes, halodisilanes and germanes in the gas, r²SCAN+rVV10 with zero-point terms was off by 0.18 eV on average (8%), and missed our mark on the changes between like reactions (0.28 eV off, or about 100% of their mean size). On those molecules ωB97M-V (7%) and CCSD(T) (5%) met our marks. The highest step of one atom's removal didn't predict the measured activation energies of eight whole etches of Si and SiO₂, and missed our mark. Three of those, all by halogens or their atoms, had a stage for which no path to a stable product was found, and the other five were off by 0.8 eV on average (about 80%). These checks, and any counts of repeated searches, are from calculations in our DFT code, another code. The quickest 26 of 28 steps that were searched afresh in both codes had the same sort of outcome, though in one a search found only a part of the path. Their r²SCAN+rVV10 barriers and other energies differed by a mean 0.018 eV (under 2%), and by at most 0.05 eV but for two reaction energies (0.13 and 0.28 eV), whose searches probably found different products. The other 2 weren't compared. RPBE has no dispersion term, so can put a state that dispersion binds, as it does a large adsorbed molecule, far too high. The methods' agreement is therefore also counted without it. A value “on a cluster” is a hybrid's on the slab, corrected to the named method on a cluster that is cut from it, and so isn't independent of that hybrid's."}, {"for": ["to *Si (a back bond)"], "about": "Plane-wave PAW DFT on slabs in VASP 6.6.1, with no zero-point terms. A learned potential proposed the structures, r²SCAN+rVV10 converged them, and any other method is a single point on those. Where 17 saddles from the same search were set against experiments, mostly for small molecules on silicon and metals, r²SCAN+rVV10's energy from the gas was off by 0.38 eV on average (70% of their mean size), and too low in 16. Against seven measured activation energies of eliminations from silanes, halodisilanes and germanes in the gas, r²SCAN+rVV10 with zero-point terms was off by 0.18 eV on average (8%), and missed our mark on the changes between like reactions (0.28 eV off, or about 100% of their mean size). On those molecules ωB97M-V (7%) and CCSD(T) (5%) met our marks. The highest step of one atom's removal didn't predict the measured activation energies of eight whole etches of Si and SiO₂, and missed our mark. Three of those, all by halogens or their atoms, had a stage for which no path to a stable product was found, and the other five were off by 0.8 eV on average (about 80%). These checks, and any counts of repeated searches, are from calculations in our DFT code, another code. The quickest 26 of 28 steps that were searched afresh in both codes had the same sort of outcome, though in one a search found only a part of the path. Their r²SCAN+rVV10 barriers and other energies differed by a mean 0.018 eV (under 2%), and by at most 0.05 eV but for two reaction energies (0.13 and 0.28 eV), whose searches probably found different products. The other 2 weren't compared. RPBE has no dispersion term, so can put a state that dispersion binds, as it does a large adsorbed molecule, far too high. The methods' agreement is therefore also counted without it."}], "members": [{"member": "to *Ge (a back bond)", "note": "Its own record lists a doubt. Its layer is crowded, and the value includes that strain or its relief.", "r²SCAN+rVV10": -1.93, "HSE06-D3(BJ)": -1.76, "rev-vdW-DF2": -1.68, "RPBE": -0.56, "ωB97M-V on a cluster": -1.87}, {"member": "to *Si (a back bond)", "note": "Its own record lists a doubt. A search for the etchant's first reaction there has a record of its own. Its layer is crowded, and the value includes that strain or its relief.", "r²SCAN+rVV10": -2.53, "HSE06-D3(BJ)": -2.37, "rev-vdW-DF2": -2.32, "RPBE": -1.31}], "agreement": {"margin": 0.03, "all methods but RPBE and ωB97M-V on a cluster": {"on_each_member's_sign": {"agree": 2, "disagree": 0}, "on_each_pair's_order": {"agree": 1, "disagree": 0}}, "all methods": {"on_each_member's_sign": {"agree": 2, "disagree": 0}, "on_each_pair's_order": {"agree": 1, "disagree": 0}}, "HSE06-D3(BJ) against r²SCAN+rVV10": {"on_each_member's_sign": {"agree": 2, "disagree": 0}, "on_each_pair's_order": {"agree": 1, "disagree": 0}, "mean_difference": 0.165, "mean_absolute_difference_as_percent_of_the_mean_size": 7.4, "mean_absolute_difference_in_changes_between_members_as_percent_of_their_mean_size": 1.7}, "rev-vdW-DF2 against r²SCAN+rVV10": {"on_each_member's_sign": {"agree": 2, "disagree": 0}, "on_each_pair's_order": {"agree": 1, "disagree": 0}, "mean_difference": 0.23, "mean_absolute_difference_as_percent_of_the_mean_size": 10.3, "mean_absolute_difference_in_changes_between_members_as_percent_of_their_mean_size": 6.7}, "RPBE against r²SCAN+rVV10": {"on_each_member's_sign": {"agree": 2, "disagree": 0}, "on_each_pair's_order": {"agree": 1, "disagree": 0}, "mean_difference": 1.29, "mean_absolute_difference_as_percent_of_the_mean_size": 58.1, "mean_absolute_difference_in_changes_between_members_as_percent_of_their_mean_size": 25.0}}}]}